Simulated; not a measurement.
{"formula": "MnSiO3", "space_group": "P-1", "property": "Bader charges", "method": {"name": "r²SCAN+U (U = 1.7 eV on Mn), with Bader's analysis of the density", "program": "our DFT code", "known_error": "In our tests on over 100 crystals, our DFT code's and VASP's mean charges of an element differed by 0.01 e in the median, and by about 0.3 e at most, in perchlorates, where our DFT code's match a calculation with all the electrons."}, "notes": ["Sites are numbered by element in the order of the structure's list, and are given only where an element's atoms differ by 0.05 e or more.", "A Bader charge is not an oxidation state: in a salt it's usually smaller, and in an alloy it also counts how the atoms share the space.", "Our own script averages the atoms' charges, and gives any maximum of the density on a bond between two like atoms of a non-metal or metalloid to those atoms.", "The remaining notes are on the crystal's structure and ground state.", "In our tests on oxides of divalent Mn or Ni, the gap in r²SCAN with a U was mostly too narrow, by up to 1.8 eV.", "r²SCAN+U can choose the wrong magnetic order, or give one to a crystal that really has none."], "caution": "The crystal's structure or ground state is in some doubt; see the notes after the results.", "structure": {"cell": {"a": 6.73, "b": 7.613, "c": 16.004, "alpha": 91.96, "beta": 96.12, "gamma": 94.8}, "sites": [["Mn", "2i", 0.0429, 0.0678, 0.1047], ["Mn", "2i", 0.0675, 0.5341, 0.606], ["Mn", "2i", 0.1595, 0.6146, 0.8059], ["Mn", "2i", 0.1725, 0.145, 0.3129], ["Mn", "2i", 0.1958, 0.6888, 0.0174], ["Mn", "2i", 0.2631, 0.2395, 0.5081], ["Mn", "2i", 0.3759, 0.8518, 0.2066], ["Si", "2i", 0.1205, 0.2065, 0.7517], ["Si", "2i", 0.2201, 0.8368, 0.4704], ["Si", "2i", 0.2412, 0.2878, 0.9342], ["Si", "2i", 0.3193, 0.9186, 0.663], ["Si", "2i", 0.3234, 0.4541, 0.1899], ["Si", "2i", 0.4227, 0.5413, 0.3807], ["Si", "2i", 0.4924, 0.8201, 0.9119], ["O", "2i", 0.0332, 0.6939, 0.4807], ["O", "2i", 0.0591, 0.1687, 0.9705], ["O", "2i", 0.0692, 0.3985, 0.7234], ["O", "2i", 0.0697, 0.922, 0.2253], ["O", "2i", 0.1379, 0.3059, 0.1933], ["O", "2i", 0.155, 0.7685, 0.6899], ["O", "2i", 0.1681, 0.0188, 0.4286], ["O", "2i", 0.1773, 0.4854, 0.9287], ["O", "2i", 0.2355, 0.1141, 0.6788], ["O", "2i", 0.2497, 0.3871, 0.3947], ["O", "2i", 0.2556, 0.8453, 0.9072], ["O", "2i", 0.2769, 0.6197, 0.1342], ["O", "2i", 0.2837, 0.2207, 0.8386], ["O", "2i", 0.3414, 0.8988, 0.5626], ["O", "2i", 0.3515, 0.0165, 0.1019], ["O", "2i", 0.3547, 0.48, 0.5773], ["O", "2i", 0.3794, 0.738, 0.4178], ["O", "2i", 0.4182, 0.5567, 0.2786], ["O", "2i", 0.448, 0.2651, 0.9958], ["O", "2i", 0.4612, 0.0717, 0.2862], ["O", "2i", 0.4946, 0.6535, 0.8422]], "relaxed_in": "r²SCAN+U (U = 1.7 eV on Mn)", "starting_structure": "a measured one from the Crystallography Open Database"}, "values": {"mean_charges_e": {"Mn": 1.57, "Si": 3.32, "O": -1.63}, "charges_of_unlike_sites_e": {"O1": -1.6, "O2": -1.6, "O3": -1.6, "O4": -1.61, "O5": -1.61, "O6": -1.61, "O7": -1.59, "O8": -1.6, "O9": -1.7, "O10": -1.61, "O11": -1.61, "O12": -1.58, "O13": -1.7, "O14": -1.7, "O15": -1.6, "O16": -1.59, "O17": -1.7, "O18": -1.7, "O19": -1.69, "O20": -1.59, "O21": -1.69}, "mean_basin_volumes_Å3": {"Mn": 10.5, "Si": 2.8, "O": 14.9}}, "ground_state": {"method": "r²SCAN+U", "program": "our DFT code", "energy_above_hull_meV_per_atom": 0, "magnetic_order": "ferrimagnetic", "kind_of_order_is_decided_in_this_method": false}, "notes_on_the_results": {"notes": ["The remaining notes are on the crystal's structure and ground state.", "The magnetic order is undecided, since the lowest states are too close to rank with confidence."]}, "run_times": {"this_property": ["Our DFT code, r²SCAN+U single point with Bader charges (70 atoms, 60 k-points, spin-polarised): 14 min on 16 vCPUs (AMD EPYC)."]}}